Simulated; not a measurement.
{"formula": "MgFe2O4", "space_group": "Fd-3m", "property": "magnetic ground state among collinear orders", "method": {"name": "r²SCAN+U (U = 2.5 eV on Fe)", "program": "dft", "known_error": "On oxides and halides with a U in our tests, it told rightly whether a magnet has a net moment or is an antiferromagnet in 158 of 184, missed measured ordered moments by 0.3 μB on average, and gave an order to 10 of 11 that really have none."}, "notes": ["The moments are spins alone, and a site's is that within a sphere whose radius is about 0.4 of its atom's shortest bond.", "A real form can lie above another if it is made at high pressure or temperature. DFT can also misrank two forms, as r²SCAN puts rutile above anatase, and hcp Co above bcc.", "In our tests on oxides, the gap in r²SCAN with a U missed measured ones by 0.5 eV on average, and was about as often too wide as too narrow."], "caution": "Some of these results are doubtful; see the notes after them.", "structure": {"origin_choice": 2, "cell": {"a": 8.468}, "sites": [["Mg", "8a", 0.125, 0.125, 0.125], ["Fe", "16d", 0.5, 0.5, 0.5], ["O", "32e", 0.26, 0.26, 0.26]], "relaxed_in": "r²SCAN+U (U = 2.5 eV on Fe)", "starting_structure": "a calculated one from the Materials Project"}, "values": {"magnetic_order": "antiferromagnetic", "kind_of_order_is_decided_in_this_method": true, "net_moment_μB_per_formula_unit": 0.0, "site_moments_μB": {"Fe": [4.03, -4.03], "O": [0.29, -0.29, 0.1, -0.1]}, "list_of_orders": [{"order": "the ground state's order (spins opposed in 1/3 of the Fe–Fe pairs at 2.99 Å and 2/3 at 5.19 Å)", "energy_meV_per_magnetic_atom": -1.6}, {"order": "parallel spins", "energy_meV_per_magnetic_atom": 0}, {"order": "spins opposed in 2/3 of the Fe–Fe pairs at 2.99 Å and 1/3 at 5.19 Å", "energy_meV_per_magnetic_atom": 4.9}, {"order": "spins opposed in half of the Fe–Fe pairs at 2.99 Å and half at 5.19 Å", "energy_meV_per_magnetic_atom": 10.2}]}, "measured": ["Measured: saturation moment per atom 0.157 μB (spinel, 0 K).", "Measured: saturation moment per atom 0.157 μB (spinel).", "Measured: saturation moment per atom 0.157 μB (spinel, extrapolated to 0 K)."], "ground_state": {"method": "r²SCAN+U", "program": "dft", "energy_above_hull_meV_per_atom": 44}, "notes_on_the_results": {"notes": ["By their coarse meshes of k-points, the list's energies can be several meV off.", "The crystal lies 44 meV per atom above another structure of this formula, one from the Materials Project in space group P4_122.", "Spins are opposed in 1/3 of the Fe–Fe pairs at 2.99 Å. The spins form (100) layers 2.1 Å apart, two up and two down.", "This is the lowest state found from six collinear starts. The list's distances and energies, per Fe, are from rougher runs with fewer k-points, on the structure relaxed from parallel spins. With the two compared states relaxed and with the full k-points, this state lies 2.3 meV per Fe below parallel spins. The list leaves out further states, from +13.5 up."]}}